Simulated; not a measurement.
{"formula": "Na3Ce2(CO3)4F", "space_group": "P6_3/mmc", "property": "band gap", "method": {"name": "HSE06, without phonons or spin–orbit coupling", "program": "dft", "known_error": "We have no test on such magnets, and in our tests on 44 magnetic insulators of 3d metals HSE06 missed the measured gap by 0.7 eV on average."}, "notes": ["The remaining notes are on the crystal's structure and ground state.", "r²SCAN+U can choose the wrong magnetic order, or give one to a crystal that really has none."], "caution": "The crystal's structure or ground state is in some doubt; see the notes after the results.", "values": {"band_gap_eV": 4.62, "gap_type": "direct", "valence_top_at": "Γ", "conduction_bottom_at": "Γ", "least_direct_gap_eV": 4.62, "sizes_of_the_largest_moments_within_atomic_spheres_μB": {"Ce": 0.94}}, "structure": {"cell": {"a": 5.076, "c": 22.643}, "sites": [["Na", "2b", 0, 0, 0.25], ["Na", "4f", "1/3", "2/3", 0.5237], ["Ce", "4f", "1/3", "2/3", 0.1449], ["C", "4e", 0, 0, 0.0626], ["C", "4f", "1/3", "2/3", 0.6765], ["O", "12k", 0.1463, 0.2926, 0.0617], ["O", "12k", 0.1876, 0.3752, 0.6752], ["F", "2c", "1/3", "2/3", 0.25]], "relaxed_in": "r²SCAN+U (U = 1 eV on Ce)", "starting_structure": "a calculated one from the Materials Project"}, "ground_state": {"method": "r²SCAN+U", "program": "dft", "energy_above_hull_meV_per_atom": 3, "band_gap_eV": 1.94, "magnetic_order": "ferromagnetic", "kind_of_order_is_decided_in_this_method": false}, "notes_on_the_results": {"notes": ["Both edges belong to the majority spin.", "The remaining notes are on the crystal's structure and ground state.", "The magnetic order is undecided, since the lowest states are too close to rank with confidence."]}, "run_times": {"this_property": ["HSE06 single point with band energies (44 atoms, 16 k-points, bands at 4 k-points, spin-polarised): 4.6 min on 16 vCPUs (AMD EPYC)."]}}